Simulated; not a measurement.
{"formula": "La3Co4Si4", "space_group": "I-43m", "property": "electric field gradients and quadrupole couplings", "method": {"name": "r²SCAN", "program": "dft", "known_error": "In our tests on 74 crystals, none a known magnet or with a U, 83 quadrupole couplings lay typically 10% from the measured ones, but small ones can be far off, and in four salts with nearly degenerate d orbitals Fe's Mössbauer splittings were mostly 1.6 to 3 times too large."}, "notes": ["The gradients are for atoms at rest. Vzz is the tensor's principal value of largest size. A coupling is the size of eQVzz/h, for the isotope's tabulated quadrupole moment Q (Stone, IAEA, INDC(NDS)-0833, 2021).", "The gradients are those of the magnetic state, whose order, uneven filling of the orbitals or slight distortion can give a site a gradient or an asymmetry that the structure's symmetry forbids. Where it makes a site's atoms differ, the largest is given. An NQR line leaves out the hyperfine field of that order, which would split it.", "The remaining notes are on the crystal's structure and ground state.", "r²SCAN puts the magnetic metals Cr, Fe and Co too low in energy beside many of their compounds, so one that has been made can seem unstable, most of all where that element is among its competing phases.", "r²SCAN can give a metal moments that are too large, or that the real one lacks, and can choose the wrong order."], "caution": "Some of these results are doubtful; see the notes after them.", "structure": {"cell": {"a": 7.311}, "sites": [["La", "6b", 0, 0.5, 0.5], ["Co", "8c", 0.1308, 0.1308, 0.1308], ["Si", "8c", 0.3143, 0.3143, 0.3143]], "relaxed_in": "r²SCAN", "starting_structure": "a calculated one from the Alexandria database"}, "values": {"sites": {"La": {"Vzz_1e21_V_per_m2": -30.9, "asymmetry": 0.0, "isotope": "139La", "quadrupole_coupling_size_MHz": 154, "highest_NQR_line_MHz": 32.9}, "Co": {"Vzz_1e21_V_per_m2": 1.31, "asymmetry": 0.0, "Vzz_axis": "along ⟨111⟩ (towards a neighbouring Si)", "isotope": "59Co", "quadrupole_coupling_size_MHz": 13.3, "highest_NQR_line_MHz": 2.84}, "Si": {"Vzz_1e21_V_per_m2": -2.82, "asymmetry": 0.0}}}, "ground_state": {"method": "r²SCAN", "program": "dft", "energy_above_hull_meV_per_atom": 45, "magnetic_order": "antiferromagnetic"}, "notes_on_the_results": {"notes": ["Among the atoms of Co, Vzz lies along 4 different directions.", "By Löwdin's projections, Co's d orbitals hold 7.90 electrons, and dxy + dx²−y² − (dxz + dyz)/2 − dz² is +0.06, with z along the axis of Vzz. These counts move charge from anions to cations, so they compare only between sites with like neighbours, and to about 0.03 electron. A positive imbalance makes Vzz more positive, but uneven p orbitals, which aren't counted, often outweigh it.", "At La and Si, a coarser mesh of k-points may change the gradient by up to a quarter, or by 0.04 × 10²¹ V/m² where it is small.", "The remaining notes are on the crystal's structure and ground state.", "Learned potentials relaxed some other structures of this formula and put them higher, and DFT didn't calculate them, so one may still be lower."]}, "run_times": {"this_property": ["r²SCAN single point with electric field gradients, 2 runs (22 atoms, spin-polarised): 32 s (256 k-points) and 49 s (500 k-points) on 16 vCPUs (AMD EPYC).", "r²SCAN single point (22 atoms, 256 k-points, spin-polarised): 42 s on 16 vCPUs (AMD EPYC).", "Together these used 33 vCPU-minutes."]}}